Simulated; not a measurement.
{"formula": "Ca2Mg3H10", "space_group": "C2/m", "property": "effective masses", "method": {"name": "r²SCAN without spin–orbit coupling or phonons, as the bare bands' conductivity masses, averaged over each edge's carriers at 300 K", "program": "The DFT code and BoltzTraP2 26.3.1", "known_error": "In our tests against HSE06 with spin–orbit coupling, r²SCAN's mean masses were 8% off for the electrons of 12 semiconductors and 13% off for the holes of nine, which were mostly too light."}, "notes": ["A carrier's mass is the harmonic mean over directions.", "The distance to the next band is the least at one k-point, among the states within 0.1 eV of the edge.", "Coordinates of k are in the reciprocal axes of the conventional cell.", "The remaining notes are on the crystal's structure and ground state.", "The gap in r²SCAN is typically 20 to 30% too narrow, by our tests."], "structure": {"cell": {"a": 17.043, "b": 5.564, "c": 7.071, "beta": 110.32}, "sites": [["Ca", "4i", 0.1175, 0, 0.7188], ["Ca", "4i", 0.2232, 0, 0.3246], ["Mg", "4g", 0, 0.2406, 0], ["Mg", "4i", 0.3234, 0, 0.9722], ["Mg", "4i", 0.4233, 0, 0.549], ["H", "4e", 0.25, 0.25, 0], ["H", "4h", 0, 0.2603, 0.5], ["H", "4i", 0.0075, 0, 0.1937], ["H", "4i", 0.2567, 0, 0.6988], ["H", "4i", 0.3627, 0, 0.2571], ["H", "4i", 0.4816, 0, 0.8213], ["H", "8j", 0.117, 0.2206, 0.0413], ["H", "8j", 0.1559, 0.2486, 0.4807]], "relaxed_in": "r²SCAN", "starting_structure": "a calculated one from the Alexandria database"}, "values": {"electron_mass_mₑ": 0.81, "electron_masses_by_direction_mₑ": {"along b": 0.48, "at 15° from c": 0.9, "at 15° from the normal to the bc plane": 2.0}, "electron_density_of_states_mass_mₑ": 0.97, "effective_density_of_conduction_states_at_300_K_per_cm3": 2.4e+19, "conduction_bottom_at": "zone-boundary point k = (0, 0, 0.5)", "distance_to_the_next_conduction_band_eV": 0.53, "hole_mass_mₑ": 1.0, "hole_masses_by_direction_mₑ": {"at 4° from c": 0.61, "along b": 1.3, "at 4° from the normal to the bc plane": 1.8}, "hole_density_of_states_mass_mₑ": 1.7, "effective_density_of_valence_states_at_300_K_per_cm3": 5.4e+19, "valence_top_at": "near k = (1, 0.27, 0)", "distance_to_the_next_valence_band_eV": 0.29}, "ground_state": {"method": "r²SCAN", "program": "dft", "energy_above_hull_meV_per_atom": 41, "magnetic_order": "none"}, "run_times": {"this_property": ["r²SCAN single point with band energies, 5 runs (30 atoms, 36 k-points): from 12 s (bands at 58 k-points) to 35 s (bands at 320 k-points) on 16 vCPUs (Intel Xeon), summing to 2.1 min.", "r²SCAN single point with band energies (30 atoms, 36 k-points, bands at 1 k-point): 13 s on 4 vCPUs (Intel Xeon).", "BoltzTraP2, band interpolation and Boltzmann transport (30 atoms, 4 bands, 549 irreducible k-points): 4 s on 4 vCPUs (AMD EPYC).", "Together these used 34 vCPU-minutes."]}}